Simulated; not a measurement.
{"material": "perovskite CaTiO₃, as a (110) film at 0% biaxial strain", "wanted": "its permittivity, soft modes and gap, as a capacitor's dielectric", "series": ["perovskite ATiO₃, as a (110) film at 0% biaxial strain: A changes", "perovskite CaTiO₃, as a (hkl) film at 0% biaxial strain: the film's plane changes", "perovskite CaTiO₃, as a (110) film under biaxial strain: the strain changes", "perovskite CaMO₃, as a (110) film at 0% biaxial strain: M changes"], "method": "Plane-wave PAW DFT in VASP 6.6.1 (a patched build, r10), at 0 K and without spin, in a neutral periodic cell, Ca₄Ti₄O₁₂. It has a cutoff of 600 eV, mostly the GW potentials, a correction for Pulay stress, and 16 k-points, moved a quarter of a step off Γ. The learned potential PET-MAD searched for distortions from 34 shaken starts, in 2 orientations, and PBEsol relaxed its lowest 3 minima and went on from the lowest. Each functional relaxed the atoms and the lattice itself, and went on downhill wherever a vibration at Γ was unstable, alone or with a strain, whose stiffness was taken from the learned potential. So only distortions with this cell's period were tried. The film is a bulk cell with no surfaces, which can stretch and shear out of its plane. Its strain is counted from the stress-free cell's lattice in the same functional, made cubic at its own volume, and is positive in tension. Force constants are by central differences: along all 57 directions in PBEsol, and along the soft and polar ones (11 in r²SCAN+rVV10 and 12 in the LDA) in the others, with PBEsol's between the rest. Optical permittivities and Born charges are by perturbation theory, which VASP doesn't have for meta-GGAs. So each permittivity that is labelled r²SCAN+rVV10 has that functional's structure and forces, but PBEsol's optical part and Born charges on that structure. For fields of 1 MV/cm, the atoms are relaxed at fixed strain under the field's forces on their zero-field Born charges, with the symmetry that the field leaves. Gaps are on a finer mesh through Γ. A hybrid's is for the r²SCAN+rVV10 structure, as PBEsol's gap there plus the hybrid's change from it on a coarse mesh. The dielectric-dependent hybrid is PBE0 with its share of exact exchange set to 1 over PBEsol's mean optical permittivity there.", "definitions": "Permittivities are relative and at fixed strain, for one domain with classical ions at 0 K, and have no part from moving walls, hopping defects or carriers. a, b and c are the conventional axes of the ideal perovskite structure, as this cell deforms them. Where it shears them, values along a, b and c are along the three perpendicular directions that lie nearest to them. A mean is a third of the trace. A numerical range is for every force constant being 0.1 eV/Å² stiffer or softer, and a permittivity is given as over a value where a direction that carries a dipole is too flat to resolve. The permittivity between two fields is the change in electric displacement over the change in field, each applied to the relaxed cell. An axis's soft mode is the lowest transverse vibration that gives at least a tenth of the ions' permittivity along it, or else the one that gives most. Where several give about a tenth, a slight change in the forces can change which that is. Even with no strain, a film's plane can split equal vibrations, and so their share. Vibrations within 5 per cm of each other count as one. A negative frequency is an imaginary one. A polar distortion is one that allows a polarisation which the ions on their ideal sites wouldn't, and may be only a dopant's off-centring. Shifts are from the nearest ideal sites, less the anions' mean shift. Their polarisation has no part from the electrons, and includes that of the atoms that move around a dopant or vacancy, which isn't ferroelectricity. Space groups hold within 0.012 Å, and coordinations are Hoppe's effective ones. A cell's framework is the bonds of the cations on Ti's sites, up to 1.3 times each one's mean length. The cell counts as its phase while it keeps most of the ideal framework's bonds, gains few others, and keeps roughly its shape, so it may be tilted, distorted, or rebuilt around a dopant.", "known_errors": ["Against measurements, where the first method is judged by marks that were set beforehand. In these checks alone, a cell with any polar distortion counts as having a 1/ε of 0, since none of the measured crystals is ferroelectric.", "1/ε of titanates and KTaO₃ at room temperature, in r²SCAN+rVV10, PBEsol and the LDA: 5 values are off by a mean 46%, 61% and 32%, or with signs −43%, −61% and −12% (mark 20%). That misses. Scored again afterwards, with each polar cell's own permittivity: 5 values are off by a mean 36%, 42% and 32%, or with signs −33%, −41% and −12%.", "1/ε of rutile, titanates and BaZrO₃ under 50 K, in r²SCAN+rVV10, PBEsol and the LDA: 6 values are off by a mean 32%, 49% and 31%, or with signs −27%, −49% and −2.7% (mark 20%). That misses.", "1/ε between undoped oxides or their axes, in r²SCAN+rVV10, PBEsol and the LDA: 20 changes are off by 23%, 24% and 26% of their mean size (mark 50%); the sign is right in 20, 20 and 20 of 20 (mark 80%). That passes. Scored again afterwards, with each polar cell's own permittivity: 20 changes are off by 24%, 26% and 26% of their mean size; the sign is right in 20, 19 and 20 of 20.", "Whether a crystal, alloy or strained film is ferroelectric when cold, in r²SCAN+rVV10, PBEsol and the LDA: it's right in 17, 15 and 17 of 19 (mark 80%). That passes.", "Anatase's soft mode under strain, with no measurement on strained rutile, in r²SCAN+rVV10, PBEsol and the LDA: 3 changes are off by 113%, 121% and 62% of their mean size (mark 50%); the sign is right in 3, 3 and 3 of 3 (mark 100%). That misses.", "SrTiO₃'s permittivity between ±1 MV/cm at room temperature, from a fit that is probably extrapolated, and which of two directions in rutile a field lowers more, in r²SCAN+rVV10, PBEsol and the LDA: 1 value is off by 39%, 54% and 17%, or with signs 39%, 54% and 17% (mark 30%); the sign is right in 1, 1 and 1 of 1 (mark 100%). That misses.", "Undoped oxides' soft modes at room temperature, in r²SCAN+rVV10, PBEsol and the LDA: 11 values are off by a mean 17%, 27% and 15%, or with signs −14%, −27% and −9% (mark 15%). That misses.", "Lattice constants from rutile to RuO₂, IrO₂ and SnO₂, in r²SCAN+rVV10, PBEsol and the LDA: 6 changes are off by 10%, 17% and 16% of their mean size (mark 20%); the sign is right in 6, 6 and 6 of 6 (mark 100%). That passes.", "Undoped oxides' lattice constants at room temperature, in r²SCAN+rVV10, PBEsol and the LDA: 12 values are off by a mean 0.2%, 0.3% and 1.2%, or with signs −0.2%, −0.3% and −1.2% (mark 0.5%). That passes.", "Undoped oxides' optical permittivity, which for the first method is PBEsol's on its structure, in r²SCAN+rVV10, PBEsol and the LDA: 7 values are off by a mean 15%, 16% and 15%, or with signs 15%, 16% and 15% (mark 10%). That misses.", "Undoped oxides' gaps, mostly optical ones, in HSE06, the dielectric-dependent hybrid, r²SCAN+rVV10, PBEsol and the LDA: 18 values are off by a mean 8%, 6%, 29%, 42% and 40%, or with signs −2.6%, 3.0%, −29%, −42% and −40% (mark 10%); 11 changes are off by 38%, 20%, 38%, 48% and 43% of their mean size (mark 50%); the sign is right in 10, 11, 10, 9 and 10 of 11 (mark 80%). That passes.", "Undoped CaTiO₃'s permittivity in r²SCAN+rVV10 is about 290 to 590 along its axes, against a measured 170 at room temperature (quoted by Železný and others).", "A ferroelectric cell's permittivity is that of one frozen domain. So a dopant or strain that makes it more polar can lower it here, and yet raise it at room temperature, by bringing the Curie point nearer. No such permittivity has a check against measurements.", "A finer k-mesh moved a soft mode's force constant by up to 0.1 eV/Å² in rutile, anatase and SrTiO₃, which is about 3% of a permittivity of 100, and 30% of one of 1,000. Equivalent axes can differ by as much. Four cases were repeated whole on finer meshes, which moved their gaps by under 1%.", "In the first 63 repeats in Quantum ESPRESSO, with other potentials, PBEsol's 1/ε differed by a median 3%. Soft crystals differed more: KTaO₃'s permittivity was about 330 here and 2,500 there, and BaO's 109 and 75.", "The learned potential slightly favours polar forms. Of the first 135 cells that were searched again from another seed, two ended lower, by 1 and 4 meV per formula unit. "], "doubts": ["Some of these results are doubtful; see the notes after them."], "principal_static_permittivities": {"r²SCAN+rVV10": [287, 401, 650], "LDA": [154, 176, 224]}, "its_share_of_the_ions'_permittivity": {"r²SCAN+rVV10": [0.78, 0.42, 0.39], "LDA": [0.75, 0.45, 0.28]}, "gap_eV": {"r²SCAN+rVV10": 2.8, "LDA": 2.38, "HSE06": 3.93, "dielectric-dependent hybrid": 3.83}, "dielectric-dependent_hybrid's_share_of_exact_exchange": 0.159, "space_group": {"r²SCAN+rVV10": "P-1", "PBEsol": "P-1", "LDA": "P-1"}, "a_b_c_A": {"r²SCAN+rVV10": [3.813, 3.803, 3.809], "LDA": [3.774, 3.758, 3.767]}, "angles_deg": {"r²SCAN+rVV10": [90.4, 90.4, 90.0], "LDA": [90.5, 90.5, 90.0]}, "volume_per_formula_unit_A3": {"r²SCAN+rVV10": 55.23, "LDA": 53.42}, "as_a_film": {"energy_over_the_stress-free_cell_meV_per_formula_unit": {"r²SCAN+rVV10": 2.5, "LDA": 3.7}}, "what_explains_them_in_r²SCAN+rVV10": {"by_element": {"Ca": {"shortest_bond_A": 2.333, "coordination": 7.7, "largest_shift_A": 0.22}, "Ti": {"shortest_bond_A": 1.947, "coordination": 6.0, "largest_shift_A": 0.0}, "O": {"largest_shift_A": 0.44}}, "framework's_bonds": {"ideal": 24, "lost": 0, "new": 0}, "valence_edge": {"elements'_shares": {"O": 0.96}}, "conduction_edge": {"elements'_shares": {"Ti": 0.94, "O": 0.05}}}, "changes": {"from": "perovskite CaTiO₃, stress-free", "the gap, in eV": {"r²SCAN+rVV10": -0.04, "LDA": -0.04, "HSE06": -0.04, "dielectric-dependent hybrid": -0.03, "methods_agree_on_the_sign": "yes"}}, "r²SCAN+rVV10_structure": {"cell_A": [[3.813, -0.006, -3.837], [3.813, -0.006, 3.781], [-0.009, -7.605, 0.056]], "fractional_positions": {"Ca": "0.9599 0.0078 0.5003; 0.0401 0.9922 0.9997; 0.4599 0.4923 0.4995; 0.5401 0.5077 0.0005", "Ti": "0.0000 0.5000 0.7500; 0.0000 0.5000 0.2500; 0.5000 0.0000 0.7500; 0.5000 0.0000 0.2500", "O": "0.0181 0.5774 0.4999; 0.9819 0.4226 0.0001; 0.2097 0.2096 0.7095; 0.5187 0.9227 0.5001; 0.2098 0.2093 0.2907; 0.4813 0.0773 0.9999; 0.2901 0.7096 0.7904; 0.2904 0.7093 0.2098; 0.7099 0.2904 0.7096; 0.7903 0.7904 0.7905; 0.7096 0.2907 0.2902; 0.7902 0.7907 0.2093"}}, "notes_on_the_results": {"doubts": ["In PBEsol a vibration that carries a dipole is so soft that the static permittivity normal to the film is uncertain by more than 20%.", "The functionals differ more than twofold on the static permittivity normal to the film."]}, "run_times": ["a search with the learned potential PET-MAD, 2 runs (20 atoms): 80 to 93 s each on 16 vCPUs (AMD EPYC).", "PBEsol relaxation in VASP, 6 runs (20 atoms): 88 to 145 s each on 16 vCPUs (AMD EPYC, Intel Xeon).", "PBEsol forces on displaced atoms in VASP, 6 runs (20 atoms): 582 to 1,097 s each on 16 vCPUs (AMD EPYC).", "r²SCAN+rVV10 relaxation in VASP, 2 runs (20 atoms): 482 to 630 s each on 16 vCPUs (AMD EPYC).", "PBEsol permittivity and Born charges by perturbation theory in VASP, 3 runs (20 atoms): 527 to 872 s each on 16 vCPUs (AMD EPYC, Intel Xeon).", "r²SCAN+rVV10 forces on displaced atoms in VASP, 7 runs (20 atoms): 475 to 1,066 s each on 16 vCPUs (AMD EPYC, Intel Xeon).", "r²SCAN+rVV10 relaxation under constant forces in VASP, 2 runs (20 atoms): 761 to 1,320 s each on 16 vCPUs (AMD EPYC).", "r²SCAN+rVV10 levels on a fine mesh in VASP (20 atoms): 289 s on 16 vCPUs (Intel Xeon).", "PBEsol relaxation under constant forces in VASP (20 atoms): 486 s on 16 vCPUs (AMD EPYC).", "PBEsol levels on a fine mesh in VASP, 3 runs (20 atoms): 107 to 173 s each on 16 vCPUs (AMD EPYC, Intel Xeon).", "LDA relaxation in VASP, 2 runs (20 atoms): 141 to 174 s each on 16 vCPUs (AMD EPYC).", "LDA forces on displaced atoms in VASP, 4 runs (20 atoms): 120 to 833 s each on 16 vCPUs (AMD EPYC).", "LDA permittivity and Born charges by perturbation theory in VASP (20 atoms): 638 s on 16 vCPUs (AMD EPYC).", "LDA relaxation under constant forces in VASP (20 atoms): 206 s on 16 vCPUs (AMD EPYC).", "LDA levels on a fine mesh in VASP (20 atoms): 148 s on 16 vCPUs (AMD EPYC).", "HSE06 single point in VASP, 2 runs (20 atoms): 413 to 455 s each on 32 vCPUs (AMD EPYC).", "dielectric-dependent hybrid single point in VASP (20 atoms): 386 s on 32 vCPUs (Intel Xeon)."]}